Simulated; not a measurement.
{"formula": "Mn3Sn(PO4)6", "space_group": "P1", "property": "Bader charges", "method": {"name": "r²SCAN+U (U = 1.7 eV on Mn), with Bader's analysis of the density", "program": "our DFT code", "known_error": "In our tests on over 100 crystals, our DFT code's and VASP's mean charges of an element differed by 0.01 e in the median, and by about 0.3 e at most, in perchlorates, where our DFT code's match a calculation with all the electrons."}, "notes": ["Sites are numbered by element in the order of the structure's list, and are given only where an element's atoms differ by 0.05 e or more.", "A Bader charge is not an oxidation state: in a salt it's usually smaller, and in an alloy it also counts how the atoms share the space.", "Our own script averages the atoms' charges, and gives any maximum of the density on a bond between two like atoms of a non-metal or metalloid to those atoms.", "The values leave out spin–orbit coupling.", "The remaining notes are on the crystal's structure and ground state.", "In our tests on oxides, the gap in r²SCAN with a U missed measured ones by 0.5 eV on average, and was about as often too wide as too narrow.", "r²SCAN+U can choose the wrong magnetic order, or give one to a crystal that really has none."], "caution": "The crystal's structure or ground state is in some doubt; see the notes after the results.", "values": {"mean_charges_e": {"Mn": 2.16, "Sn": 2.81, "P": 3.9, "O": -1.36}, "charges_of_unlike_sites_e": {"O1": -1.33, "O2": -1.28, "O3": -1.39, "O4": -1.28, "O5": -1.28, "O6": -1.46, "O7": -1.33, "O8": -1.48, "O9": -1.38, "O10": -1.34, "O11": -1.45, "O12": -1.3, "O13": -1.3, "O14": -1.49, "O15": -1.3, "O16": -1.46, "O17": -1.49, "O18": -1.28, "O19": -1.35, "O20": -1.37, "O21": -1.36, "O22": -1.37, "O23": -1.29, "O24": -1.39}, "mean_basin_volumes_Å3": {"Mn": 6.6, "Sn": 9.1, "P": 2.8, "O": 15.2}}, "structure": {"cell": {"a": 8.186, "b": 8.209, "c": 8.637, "alpha": 61.69, "beta": 89.78, "gamma": 60.17}, "sites": [["Mn", "1a", 0, 0, 0], ["Mn", "1a", 0.2105, 0.577, 0.6297], ["Mn", "1a", 0.7126, 0.5916, 0.1074], ["Sn", "1a", 0.499, 0.018, 0.4697], ["P", "1a", 0.0955, 0.0883, 0.2974], ["P", "1a", 0.3173, 0.0859, 0.8084], ["P", "1a", 0.3974, 0.518, 0.3008], ["P", "1a", 0.6014, 0.503, 0.8111], ["P", "1a", 0.8303, 0.7826, 0.3029], ["P", "1a", 0.8966, 0.7922, 0.8056], ["O", "1a", 0.1029, 0.6681, 0.7878], ["O", "1a", 0.1143, 0.0637, 0.1301], ["O", "1a", 0.1531, 0.8698, 0.4726], ["O", "1a", 0.1675, 0.0214, 0.8473], ["O", "1a", 0.2029, 0.6993, 0.139], ["O", "1a", 0.2309, 0.1589, 0.3113], ["O", "1a", 0.2427, 0.3028, 0.7987], ["O", "1a", 0.3434, 0.1123, 0.6268], ["O", "1a", 0.36, 0.4883, 0.4824], ["O", "1a", 0.4576, 0.4433, 0.7907], ["O", "1a", 0.4735, 0.3077, 0.3016], ["O", "1a", 0.5144, 0.9013, 0.9676], ["O", "1a", 0.5446, 0.5864, 0.265], ["O", "1a", 0.5571, 0.7098, 0.635], ["O", "1a", 0.5862, 0.5347, 0.9748], ["O", "1a", 0.621, 0.9047, 0.3115], ["O", "1a", 0.7434, 0.9384, 0.6188], ["O", "1a", 0.8132, 0.3119, 0.8502], ["O", "1a", 0.8517, 0.9687, 0.1577], ["O", "1a", 0.8601, 0.6176, 0.2502], ["O", "1a", 0.8662, 0.6125, 0.9488], ["O", "1a", 0.8772, 0.9496, 0.8629], ["O", "1a", 0.8811, 0.2727, 0.2607], ["O", "1a", 0.9814, 0.6494, 0.4913]], "relaxed_in": "r²SCAN+U (U = 1.7 eV on Mn)", "starting_structure": "a calculated one from the Materials Project"}, "ground_state": {"method": "r²SCAN+U", "program": "our DFT code", "energy_above_hull_meV_per_atom": 87, "magnetic_order": "antiferromagnetic", "kind_of_order_is_decided_in_this_method": false}, "notes_on_the_results": {"notes": ["The basins leave out 3% of the cell, where the density is under 0.001 electrons per bohr³.", "The remaining notes are on the crystal's structure and ground state.", "The crystal's relaxation began in space group R3 with 34 atoms in the primitive cell, and didn't keep that symmetry.", "The magnetic order is undecided, since the lowest states are too close to rank with confidence.", "Against the structure on which the magnetic orders were first compared, the lowest one's relaxation shifts atoms by up to 0.20 Å.", "The magnetic order is in doubt, since the runs that ranked the orders may have filled the orbitals differently.", "The ground state's band edges weren't searched for again with spin–orbit coupling, so its gap with that may be too wide."]}, "run_times": {"this_property": ["Our DFT code, r²SCAN+U single point with Bader charges (68 atoms, 108 k-points, spin-polarised): 3.9 min on 32 vCPUs (AMD EPYC)."]}}